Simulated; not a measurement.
{"formula": "Sr5Ge2", "space_group": "C2/c", "property": "Bader charges", "method": {"name": "r²SCAN, with Bader's analysis of the density", "program": "our DFT code", "known_error": "In our tests on over 100 crystals, our DFT code's and VASP's mean charges of an element differed by 0.01 e in the median, and by about 0.3 e at most, in perchlorates, where our DFT code's match a calculation with all the electrons."}, "notes": ["Sites are numbered by element in the order of the structure's list, and are given only where an element's atoms differ by 0.05 e or more.", "A Bader charge is not an oxidation state: in a salt it's usually smaller, and in an alloy it also counts how the atoms share the space.", "Our own script averages the atoms' charges, and gives any maximum of the density on a bond between two like atoms of a non-metal or metalloid to those atoms.", "Electrons between the atoms, as in an electride, count as an atom's unless the density has a maximum there."], "structure": {"cell": {"a": 17.596, "b": 7.444, "c": 8.174, "beta": 95.5}, "sites": [["Sr", "4e", 0, 0.0586, 0.25], ["Sr", "8f", 0.0896, 0.3771, 0.9231], ["Sr", "8f", 0.2202, 0.0586, 0.3177], ["Ge", "8f", 0.1048, 0.2256, 0.5604]], "relaxed_in": "r²SCAN", "starting_structure": "a calculated one from the Alexandria database"}, "values": {"mean_charges_e": {"Sr": 1.18, "Ge": -2.57}, "charges_of_unlike_sites_e": {"Sr1": 1.25, "Sr2": 1.19, "Sr3": 1.14}, "mean_basin_volumes_Å3": {"Sr": 26.6, "Ge": 58.8}, "electrons_outside_the_atoms_per_formula_unit": 0.77}, "ground_state": {"method": "r²SCAN", "program": "our DFT code", "energy_above_hull_meV_per_atom": 46, "magnetic_order": "none"}, "notes_on_the_results": {"notes": ["The density has maxima away from the nuclei, whose 0.77 electrons per formula unit belong to no atom.", "The basins leave out 6% of the cell, where the density is under 0.001 electrons per bohr³ or belongs to no atom."]}, "run_times": {"this_property": ["Our DFT code, r²SCAN single point with Bader charges (14 atoms, 192 k-points): 26 s on 16 vCPUs (AMD EPYC)."]}}